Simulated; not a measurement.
{"formula": "Sc3Co2Zn", "space_group": "P4/mmm", "property": "magnetic ground state among collinear orders", "method": {"name": "r²SCAN", "program": "dft", "known_error": "On metals of V to Ni other than oxides and halides in our tests, it told rightly whether a magnet has a net moment or is an antiferromagnet in 82 of 96, made strong magnets' net moments 14% too large on average, and gave moments to 13 of 22 that have no magnetic order. Its competing phases and elements may have used any of our builds. Put on one zero, their energies agreed within 0.13 meV per atom in nine of ten, but about one magnetic run in fifty ended in another state."}, "notes": ["The moments are spins alone, and a site's is that within a sphere whose radius is about 0.4 of its atom's shortest bond.", "A label such as Sc1 counts that element's sites, in the structure's order.", "Plain r²SCAN's moments in the antiferromagnetic metals that we tested were about right where the measured ones are large, but 1 to 2 μB too high where those are about 2 μB or less. Plain r²SCAN also gives moments, small or large, to many metals that have no magnetic order."], "caution": "Some of these results are doubtful; see the notes after them.", "values": {"magnetic_order": "antiferromagnetic", "kind_of_order_is_decided_in_this_method": true, "net_moment_μB_per_formula_unit": 0.0, "site_moments_μB": {"Sc1": [0.35, -0.35], "Sc2": [0.21, -0.21], "Co": [1.29, -1.29]}, "list_of_orders": [{"order": "the ground state's order (spins opposed in none of the Co–Co pairs at 3.20 Å and all at 6.55 Å)", "energy_meV_per_magnetic_atom": -16.7}, {"order": "parallel spins on Co", "energy_meV_per_magnetic_atom": 0}, {"order": "spins opposed in 1/5 of the Co–Co pairs at 3.20 Å and all at 6.55 Å", "energy_meV_per_magnetic_atom": 17.8}, {"order": "spins opposed in 1/5 of the Co–Co pairs at 3.20 Å and none at 6.55 Å", "energy_meV_per_magnetic_atom": 18.3}, {"order": "spins opposed in all of the Co–Co pairs at 3.20 Å and all at 6.55 Å", "energy_meV_per_magnetic_atom": 198}]}, "structure": {"cell": {"a": 3.184, "c": 9.831}, "sites": [["Sc", "1a", 0, 0, 0], ["Sc", "2g", 0, 0, 0.3143], ["Co", "2h", 0.5, 0.5, 0.163], ["Zn", "1d", 0.5, 0.5, 0.5]], "relaxed_in": "r²SCAN", "starting_structure": "a calculated one from the Open Quantum Materials Database"}, "ground_state": {"method": "r²SCAN", "program": "dft", "energy_above_hull_meV_per_atom": 0}, "notes_on_the_results": {"notes": ["By their coarse meshes of k-points, the list's energies can be several meV off.", "Spins are parallel out to 6.37 Å, and opposed in all of the Co–Co pairs at 6.63 Å and in none at 7.12 Å. The spins form (001) layers 3.2 to 6.6 Å apart, two up and two down.", "This is the lowest state found from 14 collinear starts. The list's distances and energies, per Co, are from rougher runs with fewer k-points, on the structure relaxed from parallel spins. With the two compared states relaxed and with the full k-points, this state lies 14.7 meV per Co below parallel spins. The list leaves out further states, from +58 up."]}}